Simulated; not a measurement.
{"formula": "CsCeCdSe3", "space_group": "Cmcm", "property": "altermagnetism and spin splitting", "method": {"name": "r²SCAN+rVV10", "program": "dft", "known_error": "Its classing of a given order agreed with a second analysis for all 137 antiferromagnets in our tests, so it is as sure as the calculated order and structure."}, "notes": ["The remaining notes are on the crystal's structure and ground state.", "r²SCAN leaves the 4f electron of trivalent Ce at the Fermi level, which can make an insulator a metal. A partly filled 4f shell has several states in r²SCAN, and a calculation can end in one that is up to 0.1 eV per atom above the lowest.", "r²SCAN+rVV10 can choose the wrong magnetic order, or give one to a crystal that really has none."], "caution": "Some of these results are doubtful; see the notes after them.", "values": {"is_altermagnet": false, "largest_spin_moment_within_a_sphere_μB": 1.02, "best_other_order_less_best_altermagnet_meV_per_magnetic_atom": -0.5}, "structure": {"cell": {"a": 4.396, "b": 15.705, "c": 11.422}, "sites": [["Cs", "4c", 0, 0.2573, 0.25], ["Ce", "4a", 0, 0, 0], ["Cd", "4c", 0, 0.5404, 0.25], ["Se", "4c", 0, 0.9396, 0.25], ["Se", "8f", 0, 0.3761, 0.5527]], "relaxed_in": "r²SCAN+rVV10", "starting_structure": "a measured one from the Crystallography Open Database"}, "ground_state": {"method": "r²SCAN+rVV10", "program": "dft", "energy_above_hull_meV_per_atom": 0, "magnetic_order": "antiferromagnetic"}, "notes_on_the_results": {"notes": ["In the calculated order, spins are opposed in all of the Ce–Ce pairs at 4.40 Å and in all at 5.71 Å. The real crystal's pattern can be another.", "It isn't an altermagnet, since a translation takes one spin's atoms to the other's, which makes the two spins' bands the same at every k-point. Of the orders that were searched, the best altermagnet lies within 0.5 meV per Ce of it, which is too close to rank. That compares the best order of each sort on the structure and k-points of the search's rougher runs, and so leaves out what each gains by relaxing.", "The remaining notes are on the crystal's structure and ground state.", "Beside the open 4f shell of trivalent Ce, the gap in r²SCAN+rVV10 usually opens at the 4f levels, and one of this size was typically a third of HSE06's in our tests."]}}